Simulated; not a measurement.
{"formula": "Ca2SnTe3", "space_group": "Immm", "property": "electronic permittivity and Born charges", "method": {"name": "HSE06 perturbation theory, with the ions held, on the structure from r²SCAN+rVV10", "program": "dft", "known_error": "In our tests of HSE06 on 19 crystals without moments, the electronic permittivity was typically 2% from the measured one, and at worst 35% too low."}, "notes": ["The indices and the reflectance, at normal incidence, hold well below the gap and above the vibrations, and the polarisability is by Clausius and Mossotti's relation. A single permittivity is a mean over directions, and the single index and the reflectance follow from the mean electronic permittivity. The principal indices are listed lowest first, and the birefringence is their spread.", "Tensors have x along a and y in the plane of a and b, and a Born tensor is that of the atom at its site's listed position, with a row for each direction of the field. An element's sites are numbered in the structure's order.", "The structure's stability wasn't tested in HSE06.", "The values leave out spin–orbit coupling.", "The remaining notes are on the crystal's structure and ground state.", "The gap in r²SCAN+rVV10 is typically 20 to 30% too narrow, by our tests."], "caution": "Some of these results are doubtful; see the notes after them.", "values": {"electronic_permittivity": 10.4, "refractive_index": 3.22, "principal_refractive_indices": [2.876, 2.987, 3.736], "birefringence": 0.86, "reflectance_below_the_gap": 0.277, "electronic_polarisability_Å3_per_formula_unit": 34.9, "electronic_permittivity_tensor": [[8.92, 0, 0], [0, 14.0, 0], [0, 0, 8.27]], "born_charges_e": [{"site": "Ca", "mean": 2.32, "tensor": [[2.31, 0, 0], [0, 2.05, 0], [0, 0, 2.6]]}, {"site": "Sn", "mean": 4.96, "tensor": [[4.75, 0, 0], [0, 6.55, 0], [0, 0, 3.58]]}, {"site": "Te1", "mean": -3.67, "tensor": [[-2.26, 0, 0], [0, -6.4, 0], [0, 0, -2.36]]}, {"site": "Te2", "mean": -2.96, "tensor": [[-3.56, 0, 0], [0, -2.12, 0], [0, 0, -3.21]]}]}, "structure": {"cell": {"a": 4.493, "b": 6.347, "c": 13.545}, "sites": [["Ca", "4i", 0, 0, 0.3342], ["Sn", "2a", 0, 0, 0], ["Te", "2d", 0.5, 0, 0.5], ["Te", "4j", 0.5, 0, 0.1673]], "relaxed_in": "r²SCAN+rVV10", "starting_structure": "a calculated one from the Alexandria database"}, "ground_state": {"method": "r²SCAN+rVV10", "program": "dft", "energy_above_hull_meV_per_atom": 27, "magnetic_order": "none"}, "notes_on_the_results": {"notes": ["Those differ slightly, which adds to the error of any difference between the runs, and can by itself fail a check.", "The field's first k-mesh was too coarse, so HSE06's response is from a finer one. The DFT code puts the error of ε∞ from its k-points at 0.21, or 2.0% of its mean, which is within the 5% that we allow.", "Where the gap without exact exchange is narrow or closed, as it is here, HSE06's electronic permittivity can be far off."]}, "run_times": {"this_property": ["HSE06 single point (6 atoms, 48 k-points): 13 s on 16 vCPUs (Intel Xeon).", "HSE06 DFPT permittivity and Born charges with their ground state (6 atoms, 48 k-points): 15 min on 16 vCPUs (AMD EPYC).", "HSE06 DFPT permittivity and Born charges with their ground state (6 atoms, 243 k-points, 2,880-point k-mesh for the field's response in a reduced basis, 12-point k-mesh for the exact exchange in that response): 21 min on 32 vCPUs (AMD EPYC).", "r²SCAN DFPT permittivity and Born charges with their ground state (6 atoms, 48 k-points): 99 s on 4 vCPUs (AMD EPYC).", "r²SCAN DFPT permittivity and Born charges with their ground state (6 atoms, 135 k-points, 540-point k-mesh for the density and further k-points of its own for the field's response): 52 s on 16 vCPUs (AMD EPYC).", "Together these used 15 vCPU-hours."]}}